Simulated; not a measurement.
{"formula": "Hf3O3N2", "space_group": "Cm", "property": "point defect", "of": {"defect": "C on O's site", "site": ["O", "2a", 0.1095, 0, 0.1823]}, "method": {"name": "r²SCAN supercell at one k-point, searched from several starting structures in PBEsol, relaxed in VASP, given its energies by single points in our DFT code, corrected for its size, and set against HSE06's band edges", "program": "VASP 6.6.1 for the supercells' structures, with our DFT code for their energies, our DFT code for the band edges and the permittivity, and pydefect 0.10.1 for the correction", "known_error": "Twenty-four acceptors' levels were 0.26 eV from measured ones on average, and mostly too deep; formation energies were 0.5 eV off for Schottky and Frenkel pairs, nearly all in halides, and a like calculation of neutral oxygen vacancies was 0.8 eV off. All those tests but the oxygen vacancies' had VASP's energies for the supercells, and not our DFT code's. The cells weren't relaxed again in our DFT code, which would usually change the energies only slightly. A capture's relaxation and emission peak are more sensitive to that."}, "notes": ["The remaining notes are on the crystal's structure and ground state.", "The gap in r²SCAN is typically 20 to 30% too narrow, by our tests."], "caution": "Some of these results are doubtful; see the notes after them.", "values": {"host_band_gap_eV": 4.55, "stable_charges": [4, -2], "further_charges_may_be_stable": true, "transition_levels": [{"charges": "+4/-2", "above_valence_band_eV": 1.92, "below_conduction_band_eV": 2.63}], "formation_energy_with_fermi_level_at_valence_band_top_eV": {"+4": -4.45, "+3": -2.28, "+2": -0.04, "-1": 5.48, "-2": 7.06}, "formation_energy_with_fermi_level_in_mid_gap_eV": 2.51, "growth_for_these_energies": {"favours_the_defect": "most", "chemical_potentials_from_elements_at_0_K_eV": {"C": 0.0, "O": -4.52}, "in_equilibrium_with": ["the phases into which the crystal would decompose, in its place", "elemental C", "solid HfO₂ from the Materials Project", "solid Hf₂ON₂ from the Materials Project", "solid Hf₂CN from our own calculations"]}}, "structure": {"cell": {"a": 10.568, "b": 3.988, "c": 10.609, "beta": 90.64}, "sites": [["Hf", "2a", 0, 0, 0], ["Hf", "2a", 0.0063, 0, 0.3844], ["Hf", "2a", 0.055, 0, 0.6908], ["Hf", "2a", 0.6798, 0, 0.1912], ["Hf", "2a", 0.7188, 0, 0.4992], ["Hf", "2a", 0.7263, 0, 0.8844], ["O", "2a", 0.1095, 0, 0.1823], ["O", "2a", 0.5532, 0, 0.0202], ["O", "2a", 0.6149, 0, 0.6883], ["O", "2a", 0.8179, 0, 0.3276], ["O", "2a", 0.9054, 0, 0.8198], ["O", "2a", 0.9073, 0, 0.5551], ["N", "2a", 0.1588, 0, 0.8652], ["N", "2a", 0.1623, 0, 0.5205], ["N", "2a", 0.5637, 0, 0.3606], ["N", "2a", 0.8168, 0, 0.0552]], "relaxed_in": "r²SCAN", "starting_structure": "a calculated one from the Alexandria database"}, "ground_state": {"method": "r²SCAN", "program": "our DFT code", "energy_above_hull_meV_per_atom": 58, "magnetic_order": "none"}, "notes_on_the_results": {"notes": ["Charges from +4 to −2 were calculated, in a supercell of 80 atoms whose images lie 10.6 Å apart. There, at one mean-value k-point, away from Γ, VASP relaxed 27 defect structures with PBEsol, and then, with r²SCAN, the best at each charge that the defect held. A relaxation stops, often at its first step in the second functional, once it is predicted to gain under 4 meV more in the first or 8 meV in the second, and that gain is counted. One that runs out of steps may have up to 50 meV left. The size correction (after Kumagai and Oba) uses a static permittivity of 13 to 22 by axis. Of three sites it is on the one that is lowest at a charge of −2, by 0.32 and 1.35 eV in PBEsol. Its other charges were started only there, and on another site its levels may differ. Of the six sites that O has, only three were calculated.", "Aligned by the mean electrostatic potential, HSE06's valence-band top lies 0.50 eV below r²SCAN's, and its conduction-band bottom 0.33 eV above r²SCAN's, whose gap is 3.72 eV with the supercell's settings. These values leave out spin–orbit coupling, which narrows the ground state's gap by 0.02 eV. Unless it is said below, a deep level stays put while those edges move, so its depth changes by that edge's shift.", "The formation energies and levels are from single points in our DFT code with r²SCAN, at the same k-point, on the structures that VASP relaxed: the perfect cell's and the defect's at charges of +4, +3, +2, +1, 0, −1 and −2, and also as the trapped hole distorts it. The elements' energies are our DFT code's too, as the chemical potentials are. The structures, the spins, the orbitals that decide which states count and the relaxation that follows a capture are VASP's. So are r²SCAN's own gap and band edges above.", "The level (+4/−2) takes more than one electron at once (negative U), and there the charge +3 lies 0.25 eV higher, +2 lies 0.57 eV higher, +1 lies 1.19 eV higher, 0 lies 1.16 eV higher and −1 lies 0.34 eV higher.", "At a charge of −2, it has 4 Hf at 2.10 to 2.22 Å, where O had 4 Hf at 2.13 to 2.42 Å. At a charge of +4, it has 2 N at 1.33 Å, where O had 4 Hf at 2.13 to 2.42 Å (of which 4 Hf are now 2.61 to 4.44 Å away), and lies 2.1 Å off the site, and 2 N atoms have moved 0.8 Å off their sites.", "These energies put the crystal 39 meV per atom above its competing phases of other formulas, so it is taken as level with them, which narrows the chemical potentials' range or fixes them.", "With the Fermi level at the valence-band top, the formation energy is 2.49 eV at a charge of +1 and 4.38 eV at 0. By these runs those charges are never stable.", "N₂ and O₂ are taken as no richer than at 1000 K and 1 bar, and all else is at 0 K. With the Fermi level less than 1.11 eV above the valence-band top, or less than 1.02 eV below the conduction-band bottom, its energy is below zero, so it would form until it had pushed the Fermi level back.", "The size correction reaches 1.5 eV, so the energy at a charge of +4 is less sure. No charge more positive than +4 was calculated, though it may reach one, so a level may be missing, and the formation energy too high. At a charge of +4 it has moved so far that it is really an interstitial beside a vacancy. Only the nearest neighbours are listed, so longer bonds may be left out. HSE06 often makes so wide a gap too narrow, by a few tenths of an eV or, in the widest, by over 2 eV, so levels may lie further from one edge or both than is given, and one just inside the true gap may be missed. The edges' error also passes into the formation energies of charged states, and of those with a shallow or localised carrier.", "With two or more holes, this defect may have a lower structure than the search found, since the atoms around it can then bond or move in more ways than were tried. So the values that this is likeliest to change aren't given, and the others are for the structures that were found.", "The remaining notes are on the crystal's structure and ground state.", "The crystal lies 58 meV per atom above another structure of this formula, one from our own calculations in space group Cmc2_1."]}, "run_times": {"this_property": ["Our DFT code, r²SCAN single point (16 atoms, 48 k-points): 26 s on 4 vCPUs (Intel Xeon).", "Our DFT code, HSE06 single point with band energies (16 atoms, 24 k-points, bands at 5 k-points): 3.0 min on 16 vCPUs (Intel Xeon).", "Our DFT code, r²SCAN single point with band energies (16 atoms, 96 k-points, bands at 4 k-points): 47 s on 4 vCPUs (Intel Xeon).", "Our DFT code, r²SCAN DFPT Γ-point phonons, permittivity and Born charges with their ground state (16 atoms, 48 k-points, further k-points of its own for the field's response): 94 s on 16 vCPUs (Intel Xeon).", "pydefect, finite-size charge corrections, 37 runs: 2 to 5 s each on 4 vCPUs, summing to 91 s.", "Our DFT code, r²SCAN single point, 9 runs (80 atoms, 1 k-point): from 22 s to 4.8 min (spin-polarised) on 4 vCPUs (Intel Xeon), summing to 14 min.", "Our DFT code, r²SCAN single point with band energies (16 atoms, 96 k-points, bands at 15 k-points): 40 s on 4 vCPUs (Intel Xeon).", "Its runs, timed or not, include those on the perfect crystal, and any on an element, but not those behind its hull of competing phases."]}}